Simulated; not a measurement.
{"formula": "Cs2AgVSe4", "space_group": "Fddd", "property": "orbital make-up of the electronic states", "method": {"name": "r²SCAN+rVV10, with Löwdin's projections of the states", "program": "our DFT code", "known_error": "In our tests on 61 crystals, our DFT code and VASP agreed within 0.05 eV on a centre and 1 point on a share nine times in ten, but another choice of orbitals often changes a share by 10 to 60% of itself, and typically moves a centre by 0.1 eV, or by 0.3 for an early metal's d and 0.7 for a metal's p."}, "notes": ["Our DFT code projects the states on free atoms' orbitals, made orthogonal by Löwdin's method, and our own script averages over energy, so counts and shares are approximate.", "A shell's centre is the mean energy of the middle 80% of its filled states, over all its element's atoms, and its marks are the means around their 10% and 90% points. Its count includes its share of the bonds, so a formally empty shell has one too.", "Energies are from the valence-band top, and states are counted down to −12 eV, or −17 for Cs 5p, V 3d and Se 4p. A shell may have gaps between its marks, so its centre is a mean and needn't be a level. Weight in a distant band can pull a mark far out, and the centre too.", "The shares of the highest filled and the lowest empty state are means over any states that are degenerate with them. Those within 0.3 eV can differ, since a flatter band nearby can outweigh that state.", "The rest of the states lies in shells that aren't named, such as most elements' outer s, or in no orbital, as between the atoms. Most metals' empty p shells aren't projected on, so their neighbours' counts and shares take in part of that weight.", "The empty d shell of Cs isn't projected on, so the other atoms' shares take in part of that weight.", "These states are calculated without spin–orbit coupling, which would split Cs 5p and Se 4p.", "The remaining notes are on the crystal's structure and ground state.", "r²SCAN+rVV10 puts Cu's and Ag's filled d levels too high, so such a compound's gap is typically 0.6 to 1.1 eV too narrow, and can close."], "values": {"filled_shells": {"Cs 5p": {"electrons_per_atom": 6.0, "centre_eV": -8.07, "lower_mark_eV": -8.2, "upper_mark_eV": -7.9}, "Ag 4d": {"electrons_per_atom": 9.7, "centre_eV": -3.77, "lower_mark_eV": -4.4, "upper_mark_eV": -1.6}, "V 3d": {"electrons_per_atom": 3.8, "centre_eV": -2.22, "lower_mark_eV": -5.0, "upper_mark_eV": -1.6}, "Se 4p": {"electrons_per_atom": 4.7, "centre_eV": -2.01, "lower_mark_eV": -3.9, "upper_mark_eV": -0.4}}, "shares_within_0.3_eV_of_the_valence_band_top_percent": {"Se 4p": 84, "Ag 4d": 13, "V 3d": 1, "the rest": 3}, "shares_within_0.3_eV_of_the_conduction_band_bottom_percent": {"V 3d": 68, "Se 4p": 25, "Ag 4d": 2, "the rest": 5}, "shares_of_the_highest_filled_state_percent": {"Se 4p": 85, "Ag 4d": 13, "the rest": 2}, "shares_of_the_lowest_empty_state_percent": {"V 3d": 74, "Se 4p": 16, "Ag 4d": 2, "the rest": 8}}, "structure": {"origin_choice": 2, "cell": {"a": 5.996, "b": 14.317, "c": 24.675}, "sites": [["Cs", "16g", 0.125, 0.125, 0.4434], ["Ag", "8a", 0.125, 0.125, 0.125], ["V", "8b", 0.125, 0.125, 0.625], ["Se", "32h", 0.0846, 0.2798, 0.9304]], "relaxed_in": "r²SCAN+rVV10", "starting_structure": "a calculated one, made by putting other elements into a structure from the Materials Project or the Crystallography Open Database and relaxing it with the learned potential PET-OMat"}, "ground_state": {"method": "r²SCAN+rVV10", "program": "our DFT code", "energy_above_hull_meV_per_atom": 0, "magnetic_order": "none"}, "notes_on_the_results": {"notes": ["The highest energy at which Cs 5p holds most of the states is −7.86 eV, and the next band begins 3.10 eV above that."]}, "run_times": {"this_property": ["Our DFT code, r²SCAN+rVV10 single point with density of states (16 atoms, 5×5×5 k-mesh, 11×11×11 k-mesh for the density of states): 2.6 min on 16 vCPUs (Intel Xeon)."]}}